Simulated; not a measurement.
{"formula": "CdGa4As4Se", "space_group": "R3m", "property": "lattice thermal conductivity", "of": {"temperature_K": 300}, "method": {"name": "the phonons' Boltzmann equation with three-phonon, four-phonon and isotope scattering, and wave-like tunnelling between branches, on forces from r²SCAN", "program": "The DFT code, phono3py 4.13 and FourPhonon 1.3, with our own scripts for the force constants", "known_error": "In our test of r²SCAN near 300 K on 44 crystals that are bonded in three dimensions, it lay typically 13% above single crystals' measured values and 50% above polycrystals', and one in ten was off by a factor of 2."}, "notes": ["The crystal is taken as perfectly ordered, and any mixing of its elements on one kind of site, as in a solid solution, would usually lower the conductivity, and greatly if their masses differ widely.", "The conductivity is a mean over directions, for the perfect lattice as it is at 0 K, whether or not that survives to this temperature.", "The force constants were fitted to the forces in 142 randomly displaced supercells, with Born charges found by perturbation theory with r²SCAN.", "The strongest bonds set the cubic forces' share, which says little of a loosely held atom.", "The carriers' medians are weighted by the heat that each mode carries, and that of the free path needn't be the product of the other two. These medians follow whichever modes still carry the heat, so more scattering can raise them.", "The carriers' speed along a direction is only its part that way, and the figures that name no direction are of the mean.", "Branches are counted from the lowest at each wavevector.", "The phonons' mesh has 867 wavevectors, and a listed mode's share of the heat is that of all its equivalent wavevectors together. The modes nearest Γ also stand for the longer waves that the mesh misses, so their shares, and those of the lowest frequencies, depend on the mesh.", "Tunnelling between branches is in the conductivity, and is left out of the shares of the heat and of the medians.", "The grains' walls are taken to scatter every phonon. The values by axis within one grain have the bulk crystal's tunnelling.", "An element's sites are numbered in the order in which the structure lists them.", "Wavevectors q are in the reciprocal axes of the conventional cell."], "structure": {"cell": {"a": 4.042, "c": 50.452}, "sites": [["Cd", "3a", 0, 0, 0], ["Ga", "3a", 0, 0, 0.1964], ["Ga", "3a", 0, 0, 0.4004], ["Ga", "3a", 0, 0, 0.5941], ["Ga", "3a", 0, 0, 0.7984], ["As", "3a", 0, 0, 0.0513], ["As", "3a", 0, 0, 0.2453], ["As", "3a", 0, 0, 0.4493], ["As", "3a", 0, 0, 0.8473], ["Se", "3a", 0, 0, 0.6422]], "relaxed_in": "r²SCAN", "starting_structure": "a calculated one from the Materials Project"}, "values": {"conductivity_W_per_m_K": 12, "conductivity_by_axis_W_per_m_K": {"a": 14, "b": 14, "c": 5.9}, "isotopically_pure_conductivity_W_per_m_K": 12, "conductivity_in_100_nm_grains_W_per_m_K": 6.4, "conductivity_by_axis_within_one_100_nm_grain_W_per_m_K": {"a": 8.5, "b": 8.5, "c": 2.2}, "frequency_below_which_heat_is_carried_in_100_nm_grains_cm-1": {"50%": 78, "90%": 147}, "percent_of_heat_by_the_lowest_three_branches_in_100_nm_grains": 17, "lattice_thermal_diffusivity_mm2_per_s": 7.1, "isochoric_heat_capacity_MJ_per_m3_K": 1.63, "heat_carriers": {"median_free_path_nm": 58, "median_speed_km_per_s": 2.1, "median_lifetime_ps": 28, "percent_of_heat_capacity_that_carries_half_the_heat": 2.6}, "heat_carriers_along_the_best_direction": {"median_speed_km_per_s": 1.6, "median_lifetime_ps": 25, "percent_of_heat_capacity_that_carries_half_the_heat": 2.2}, "heat_carriers_along_the_worst_direction": {"median_speed_km_per_s": 2.1, "median_lifetime_ps": 77, "percent_of_heat_capacity_that_carries_half_the_heat": 0.16}, "frequency_below_which_heat_is_carried_cm-1": {"50%": 63, "90%": 117}, "percent_of_heat_by_frequency_cm-1": {"0 to 20": 9, "20 to 40": 22, "40 to 60": 16, "60 to 80": 20, "80 to 100": 15, "100 to 120": 7, "120 to 140": 3, "140 to 160": 2, "over 160": 5}, "percent_of_heat_by_branch": {"1": 12, "2": 12, "3": 8, "4": 8, "5": 12, "6": 7, "7 to 30": 41}, "modes_that_carry_the_most_heat": [{"branch": 3, "at": "q = (1/17, 0, 0)", "equivalent_wavevectors": 6, "frequency_cm-1": 26, "speed_km_per_s": 4.3, "lifetime_ps": 140, "percent_of_heat": 4.3}, {"branch": 1, "at": "q = (1/17, 0, 0)", "equivalent_wavevectors": 6, "frequency_cm-1": 13, "speed_km_per_s": 2.5, "lifetime_ps": 310, "percent_of_heat": 3.3}, {"branch": 2, "at": "q = (1/17, 0, 0)", "equivalent_wavevectors": 6, "frequency_cm-1": 15, "speed_km_per_s": 2.6, "lifetime_ps": 230, "percent_of_heat": 2.6}, {"branch": 5, "at": "q = (0, 1/17, 1)", "equivalent_wavevectors": 6, "frequency_cm-1": 41, "speed_km_per_s": 4.2, "lifetime_ps": 65, "percent_of_heat": 2.0}, {"branch": 5, "at": "q = (1/17, 0, 1)", "equivalent_wavevectors": 6, "frequency_cm-1": 39, "speed_km_per_s": 3.9, "lifetime_ps": 75, "percent_of_heat": 2.0}, {"branch": 5, "at": "q = (0, 0, 1)", "equivalent_wavevectors": 2, "frequency_cm-1": 34, "speed_km_per_s": 5.1, "lifetime_ps": 80, "percent_of_heat": 1.7}, {"branch": 1, "at": "q = (1/17, 0, 1)", "equivalent_wavevectors": 6, "frequency_cm-1": 23, "speed_km_per_s": 2.4, "lifetime_ps": 160, "percent_of_heat": 1.7}, {"branch": 1, "at": "q = (0, 1/17, 1)", "equivalent_wavevectors": 6, "frequency_cm-1": 18, "speed_km_per_s": 1.9, "lifetime_ps": 230, "percent_of_heat": 1.5}], "heat_capacity_weighted_anharmonic_linewidth_percent_of_frequency": 0.86, "cubic_forces_at_classical_thermal_displacements_percent_of_harmonic": 17, "four_phonon_percent_of_heat_carrying_phonons_scattering": 13, "tunnelling_percent_of_conductivity": 1}, "ground_state": {"method": "r²SCAN", "program": "dft", "energy_above_hull_meV_per_atom": 24, "magnetic_order": "none"}, "notes_on_the_results": {"notes": ["The conductivity would be 17% higher without four-phonon scattering, and 3% lower in the relaxation-time approximation.", "Our own correction for the longest sound waves, which phono3py's mesh samples poorly, gives 9% of the conductivity.", "By the fitted force constants, the lowest optical mode at Γ is 35 cm⁻¹, moving the atoms mostly perpendicular to c, with 45% of its kinetic energy on Cd, 24% on Se, 16% on As and 16% on Ga; and the lowest mode of the waves that double the cell, at q = (0, 0, 3/2), is 21 cm⁻¹, moving the atoms mostly perpendicular to c, with 47% of its kinetic energy on As (15% on As4 and 13% on As2) and 45% on Ga (15% on Ga1 and 12% on Ga4). Under 40 cm⁻¹ the fit can be off by tens of cm⁻¹, and can hide a weak instability.", "A separate calculation of its harmonic spectrum, by frozen waves, found no imaginary mode at its own wavevectors.", "The remaining notes are on the crystal's structure and ground state.", "At its size, the gap in r²SCAN is typically 20 to 40% too narrow, by our tests, and can be under half the real one."]}, "run_times": {"this_property": ["Drawing of randomly displaced supercells: 2 s on 4 vCPUs (AMD EPYC).", "r²SCAN single point, 114 runs: from 24 s (30 atoms, 9 k-points) to 59 s (50 atoms, 4 k-points) on 4 vCPUs (AMD EPYC), summing to 73 min.", "r²SCAN single point, 32 runs: from 14 s (40 atoms, 8 k-points) to 61 s (50 atoms, 24 k-points) on 16 vCPUs (AMD EPYC), summing to 11 min.", "r²SCAN DFPT permittivity and Born charges with their ground state (10 atoms, 196 k-points, further k-points of its own for the field's response): 8.5 min on 4 vCPUs (Intel Xeon 6975P-C).", "phono3py and FourPhonon, phonon Boltzmann transport with three-phonon scattering and randomly sampled four-phonon processes, after a fit of force constants to given forces (10 atoms, 867 three-phonon q-points): 3.2 min on 16 vCPUs (Intel Xeon).", "Together these used 9.2 vCPU-hours."]}}